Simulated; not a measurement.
{"formula": "RbKCaCl4", "space_group": "I4mm", "property": "effective masses", "method": {"name": "r²SCAN+rVV10 without spin–orbit coupling or phonons, as the bare bands' conductivity masses, averaged over each edge's carriers at 300 K", "program": "The DFT code and BoltzTraP2 26.3.1", "known_error": "We have no test on bands as narrow as its holes', whose masses depend strongly on the functional, and whose real carriers often hop as small polarons, while in our tests the electrons' masses of 12 semiconductors were 8% off HSE06's."}, "notes": ["A carrier's mass is the harmonic mean over directions.", "The distance to the next band is the least at one k-point, among the states within 0.1 eV of the edge.", "Coordinates of k are in the reciprocal axes of the conventional cell.", "The remaining notes are on the crystal's structure and ground state.", "The gap of a halide in r²SCAN+rVV10 is typically 25 to 35% too narrow, by our tests."], "structure": {"cell": {"a": 5.27, "c": 16.097}, "sites": [["Rb", "2a", 0, 0, 0], ["K", "2a", 0, 0, 0.2809], ["Ca", "2a", 0, 0, 0.6395], ["Cl", "2a", 0, 0, 0.4716], ["Cl", "2a", 0, 0, 0.806], ["Cl", "4b", 0, 0.5, 0.1427]], "relaxed_in": "r²SCAN+rVV10", "starting_structure": "a calculated one from the Alexandria database"}, "values": {"electron_mass_mₑ": 0.47, "electron_masses_by_direction_mₑ": {"in the ab plane": 0.46, "along c": 0.49}, "electron_density_of_states_mass_mₑ": 0.47, "effective_density_of_conduction_states_at_300_K_per_cm3": 8e+18, "conduction_bottom_at": "Γ", "distance_to_the_next_conduction_band_eV": 0.35, "hole_mass_mₑ": 3.9, "hole_masses_by_direction_mₑ": {"in the ab plane": 5.3, "along c": 2.6}, "hole_density_of_states_mass_mₑ": 5.8, "effective_density_of_valence_states_at_300_K_per_cm3": 3.5e+20, "valence_top_at": "zone-boundary point k = (0.5, 0.5, 0)", "distance_to_the_next_valence_band_eV": 0.0}, "ground_state": {"method": "r²SCAN+rVV10", "program": "dft", "energy_above_hull_meV_per_atom": 48, "magnetic_order": "none"}, "run_times": {"this_property": ["r²SCAN+rVV10 single point with band energies, 2 runs (7 atoms, 36 k-points): 12 s (bands at 30 k-points) and 13 s (bands at 31 k-points) on 4 vCPUs (Intel Xeon).", "r²SCAN+rVV10 single point with band energies, 4 runs (7 atoms, 36 k-points): from 7 s to 17 s (both of those: bands at 320 k-points) on 16 vCPUs, summing to 46 s.", "BoltzTraP2, band interpolation and Boltzmann transport (7 atoms, 7 bands, 341 irreducible k-points): 9 s on 4 vCPUs (AMD EPYC).", "Together these used 15 vCPU-minutes."]}}